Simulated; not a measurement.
{"formula": "CsSn2Cl5", "space_group": "I4/mcm", "property": "electronic permittivity and Born charges", "method": {"name": "HSE06 perturbation theory, with the ions held, on the structure from r²SCAN+rVV10", "program": "dft", "known_error": "In our tests of HSE06 on 19 crystals without moments, the electronic permittivity was typically 2% from the measured one, and at worst 35% too low."}, "notes": ["The indices and the reflectance, at normal incidence, hold well below the gap and above the vibrations, and the polarisability is by Clausius and Mossotti's relation. A single permittivity is a mean over directions, and the single index and the reflectance follow from the mean electronic permittivity. The principal indices are listed lowest first, and the birefringence is their spread.", "Tensors have x along a and y in the plane of a and b, and a Born tensor is that of the atom at its site's listed position, with a row for each direction of the field. An element's sites are numbered in the structure's order.", "The values leave out spin–orbit coupling.", "The remaining notes are on the crystal's structure and ground state.", "The gap of a halide in r²SCAN+rVV10 is typically 25 to 35% too narrow, by our tests."], "caution": "Some of these results are doubtful; see the notes after them.", "structure": {"cell": {"a": 8.067, "c": 14.77}, "sites": [["Cs", "4a", 0, 0, 0.25], ["Sn", "8h", 0.1788, 0.6788, 0], ["Cl", "4c", 0, 0, 0], ["Cl", "16l", 0.1643, 0.6643, 0.3738]], "relaxed_in": "r²SCAN+rVV10", "starting_structure": "a measured one from the Crystallography Open Database"}, "values": {"electronic_permittivity": 3.7, "refractive_index": 1.92, "principal_refractive_indices": [1.769, 1.997, 1.997], "birefringence": 0.228, "reflectance_below_the_gap": 0.1, "electronic_polarisability_Å3_per_formula_unit": 27.2, "electronic_permittivity_tensor": [[3.99, 0, 0], [0, 3.99, 0], [0, 0, 3.13]], "born_charges_e": [{"site": "Cs", "mean": 1.39, "tensor": [[1.22, 0, 0], [0, 1.22, 0], [0, 0, 1.73]]}, {"site": "Sn", "mean": 3.16, "tensor": [[3.68, -0.09, 0], [-0.09, 3.68, 0], [0, 0, 2.12]]}, {"site": "Cl1", "mean": -2.01, "tensor": [[-2.74, 0.25, 0], [-0.25, -2.74, 0], [0, 0, -0.56]]}, {"site": "Cl2", "mean": -1.42, "tensor": [[-1.46, -0.25, -0.31], [-0.25, -1.46, -0.31], [-0.2, -0.2, -1.35]]}]}, "ground_state": {"method": "r²SCAN+rVV10", "program": "dft", "energy_above_hull_meV_per_atom": 0, "magnetic_order": "none"}, "notes_on_the_results": {"notes": ["The structure's stability wasn't tested in HSE06. In r²SCAN+rVV10 a vibration at Γ is imaginary, at 35i cm⁻¹."]}, "run_times": {"this_property": ["HSE06 single point (16 atoms, 9 k-points): 12 s on 16 vCPUs (AMD EPYC).", "HSE06 DFPT permittivity and Born charges with their ground state (16 atoms, 9 k-points, further k-points of its own for the field's response): 2.0 min on 32 vCPUs (AMD EPYC).", "Together these used 68 vCPU-minutes."]}}